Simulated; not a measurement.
{"formula": "C16H12N6Pd", "space_group": "P2_1/c", "property": "Bader charges", "method": {"name": "r²SCAN+rVV10, with Bader's analysis of the density", "program": "our DFT code", "known_error": "In our tests on over 100 crystals, our DFT code's and VASP's mean charges of an element differed by 0.01 e in the median, and by about 0.3 e at most, in perchlorates, where our DFT code's match a calculation with all the electrons."}, "notes": ["Sites are numbered by element in the order of the structure's list, and are given only where an element's atoms differ by 0.05 e or more.", "A Bader charge is not an oxidation state: in a salt it's usually smaller, and in an alloy it also counts how the atoms share the space.", "Our own script averages the atoms' charges, and gives any maximum of the density on a bond between two like atoms of a non-metal or metalloid to those atoms.", "The remaining notes are on the crystal's structure and ground state.", "In a crystal of molecules, the gap in r²SCAN+rVV10 was typically 35 to 45% narrower than by G₀W₀ in our tests."], "values": {"mean_charges_e": {"Pd": 0.84, "C": 0.22, "N": -0.91, "H": 0.09}, "charges_of_unlike_sites_e": {"C1": 0.42, "C2": -0.05, "C3": 0.49, "C4": 0.0, "C5": 0.45, "C6": 0.49, "C7": -0.03, "C8": -0.03, "N1": -0.74, "N2": -1.27, "N3": -0.71, "H1": 0.08, "H2": 0.1, "H3": 0.15, "H4": 0.05, "H5": 0.06, "H6": 0.11}, "mean_basin_volumes_Å3": {"Pd": 17.9, "C": 10.6, "N": 12.6, "H": 6.5}}, "structure": {"cell": {"a": 11.425, "b": 5.129, "c": 14.312, "beta": 124.49}, "sites": [["Pd", "2a", 0, 0, 0], ["C", "4e", 0.0234, 0.0635, 0.3875], ["C", "4e", 0.1113, 0.611, 0.8801], ["C", "4e", 0.1271, 0.6012, 0.1727], ["C", "4e", 0.2297, 0.0478, 0.7647], ["C", "4e", 0.2475, 0.5246, 0.9638], ["C", "4e", 0.3017, 0.6287, 0.6884], ["C", "4e", 0.3711, 0.5214, 0.32], ["C", "4e", 0.4081, 0.7355, 0.2821], ["N", "4e", 0.1064, 0.2375, 0.4712], ["N", "4e", 0.1648, 0.6926, 0.6356], ["N", "4e", 0.2431, 0.1863, 0.5183], ["H", "4e", 0.08, 0.7765, 0.8246], ["H", "4e", 0.1969, 0.2118, 0.7925], ["H", "4e", 0.3227, 0.0361, 0.1524], ["H", "4e", 0.3487, 0.6037, 0.988], ["H", "4e", 0.4525, 0.0902, 0.8926], ["H", "4e", 0.4822, 0.2034, 0.6754]], "relaxed_in": "r²SCAN+rVV10", "starting_structure": "a measured one from the Crystallography Open Database"}, "ground_state": {"method": "r²SCAN+rVV10", "program": "our DFT code", "energy_above_hull_meV_per_atom": 231, "magnetic_order": "none"}, "run_times": {"this_property": ["Our DFT code, r²SCAN+rVV10 single point with Bader charges (70 atoms, 60 k-points): 71 s on 16 vCPUs (Intel Xeon)."]}}